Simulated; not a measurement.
{"formula": "PaU2O8", "space_group": "Pmma", "property": "orbital make-up of the electronic states", "method": {"name": "r²SCAN, with Löwdin's projections of the states", "program": "our DFT code", "known_error": "In our tests on 61 crystals, our DFT code and VASP agreed within 0.05 eV on a centre and 1 point on a share nine times in ten, but another choice of orbitals often changes a share by 10 to 60% of itself, and typically moves a centre by 0.1 eV, or by 0.3 for an early metal's d and 0.7 for a metal's p."}, "notes": ["Our DFT code projects the states on free atoms' orbitals, made orthogonal by Löwdin's method, and our own script averages over energy, so counts and shares are approximate.", "A shell's centre is the mean energy of the middle 80% of its filled states, over all its element's atoms, and its marks are the means around their 10% and 90% points. Its count includes its share of the bonds, so a formally empty shell has one too.", "What a shell has below the lowest energy that is counted, as in the 2s bands of N, O and F, is left out, so its count can be short.", "Energies are from the valence-band top, and states are counted down to −12 eV. A shell may have gaps between its marks, so its centre is a mean and needn't be a level. Weight in a distant band can pull a mark far out, and the centre too.", "In reality the 5f states of Pa and U are much changed by spin–orbit coupling and by correlation, which are left out, so their figures are only a rough guide.", "The shares of the highest filled and the lowest empty state are means over any states that are degenerate with them. Those within 0.3 eV can differ, since a flatter band nearby can outweigh that state.", "Most metals' empty p shells aren't projected on, so their neighbours' counts and shares take in part of that weight.", "The d shells of Pa and U are wide enough to take in part of the neighbours' states, so their weight in the filled states can be too high.", "The remaining notes are on the crystal's structure and ground state.", "Few compounds of Pa have been made, so a missing competing phase is likelier than usual.", "A partly filled 5f shell has several states in r²SCAN, and a calculation can end in one that is up to 0.1 eV per atom above the lowest, with another gap and another ranking of the magnetic orders.", "The ground state's moments on uranium are the spins alone, without the orbital moments that spin–orbit coupling brings. The real moments on uranium, and their order, may be quite different, or they may vanish.", "r²SCAN puts the filled 5f levels of uranium too high and the empty ones too low, so the real gap may be much wider than r²SCAN's, as it was by 1.5 to 2 eV in our tests of three dioxides.", "The ground state's band edges weren't searched for again with spin–orbit coupling, so its gap with that may be too wide. The ground state's two gaps alone don't show whether spin–orbit coupling has inverted the bands.", "With spin–orbit coupling a gap in r²SCAN is usually too narrow, unless the bands are inverted, so it needn't be nearer the real one than the gap without.", "r²SCAN can choose the wrong magnetic order, or give one to a crystal that really has none."], "structure": {"cell": {"a": 7.145, "b": 4.159, "c": 11.478}, "sites": [["Pa", "2e", 0.25, 0, 0.0666], ["U", "2e", 0.25, 0, 0.4305], ["U", "2e", 0.25, 0, 0.7481], ["O", "2e", 0.25, 0, 0.2521], ["O", "2f", 0.25, 0.5, 0.0607], ["O", "2f", 0.25, 0.5, 0.4357], ["O", "2f", 0.25, 0.5, 0.7494], ["O", "4i", 0.0695, 0, 0.8923], ["O", "4i", 0.0696, 0, 0.6064]], "relaxed_in": "r²SCAN", "starting_structure": "a guess, made by putting other elements into another crystal's structure, and relaxing or resizing it with learned potentials"}, "values": {"filled_shells": {"Pa 6d": {"electrons_per_atom": 1.5, "centre_eV": -4.68, "lower_mark_eV": -5.8, "upper_mark_eV": -3.2}, "Pa 5f": {"electrons_per_atom": 1.4, "centre_eV": -3.41, "lower_mark_eV": -4.7, "upper_mark_eV": -2.2}, "U 6d": {"electrons_per_atom": 1.5, "centre_eV": -4.75, "lower_mark_eV": -5.9, "upper_mark_eV": -3.2}, "U 5f": {"electrons_per_atom": 2.5, "centre_eV": -2.92, "lower_mark_eV": -4.7, "upper_mark_eV": 0.0}, "O 2p": {"electrons_per_atom": 4.5, "centre_eV": -3.7, "lower_mark_eV": -5.5, "upper_mark_eV": -2.3}}, "shares_within_0.3_eV_of_the_valence_band_top_percent": {"U 5f": 97, "O 2p": 2}, "shares_within_0.3_eV_of_the_conduction_band_bottom_percent": {"U 5f": 98, "O 2p": 1}, "shares_of_the_highest_filled_state_percent": {"U 5f": 97, "O 2p": 2}, "shares_of_the_lowest_empty_state_percent": {"U 5f": 99}}, "ground_state": {"method": "r²SCAN", "program": "our DFT code", "energy_above_hull_meV_per_atom": 0, "magnetic_order": "antiferromagnetic"}, "run_times": {"this_property": ["Our DFT code, r²SCAN single point with density of states (44 atoms, 4×4×4 k-mesh, 392-point k-mesh for the density of states, spin-polarised): 3.2 min on 16 vCPUs (AMD EPYC)."]}}